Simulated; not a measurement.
{"formula": "BaGaB4O8(OH)·H2O", "space_group": "P-1", "property": "relaxed structure and formation energy", "method": {"name": "r²SCAN", "program": "dft", "known_error": "On oxides and halides in our tests, it missed measured formation enthalpies by 0.07 eV per atom and volumes by 1% on average. Its competing phases and elements may have used any of our builds. Put on one zero, their energies agreed within 0.13 meV per atom in nine of ten, but about one magnetic run in fifty ended in another state."}, "notes": ["The hull is built from a list of measured and predicted phases of these elements, in the same method. Most of those were relaxed by a learned potential and then loosely by DFT, which in a few left the potential's cell as it was.", "A label such as H1 counts that element's sites, in the structure's order.", "The gap in r²SCAN is typically 20 to 30% too narrow, by our tests."], "structure": {"cell": {"a": 7.093, "b": 7.145, "c": 9.865, "alpha": 106.93, "beta": 91.07, "gamma": 119.22}, "sites": [["Ba", "2i", 0.0791, 0.2935, 0.2065], ["Ga", "2i", 0.3918, 0.9098, 0.1185], ["H", "2i", 0.142, 0.33, 0.5281], ["H", "2i", 0.1519, 0.1062, 0.4703], ["H", "2i", 0.3786, 0.8253, 0.4042], ["B", "2i", 0.0633, 0.2513, 0.8556], ["B", "2i", 0.2996, 0.6002, 0.7942], ["B", "2i", 0.3745, 0.7619, 0.5902], ["B", "2i", 0.4423, 0.3664, 0.8455], ["O", "2i", 0.0895, 0.4311, 0.8207], ["O", "2i", 0.086, 0.1854, 0.4459], ["O", "2i", 0.1179, 0.8904, 0.1025], ["O", "2i", 0.2334, 0.2042, 0.856], ["O", "2i", 0.2477, 0.5944, 0.6471], ["O", "2i", 0.3166, 0.6969, 0.4422], ["O", "2i", 0.3664, 0.8247, 0.8987], ["O", "2i", 0.3789, 0.6434, 0.1197], ["O", "2i", 0.461, 0.028, 0.3281], ["O", "2i", 0.4703, 0.5429, 0.8036]], "relaxed_in": "r²SCAN", "before_relaxation": {"source": "a measured one from the Crystallography Open Database", "space_group": "P-1", "cell": {"a": 7.108, "b": 7.137, "c": 9.878, "alpha": 106.88, "beta": 91.57, "gamma": 119.19}, "sites": [["Ba", "2i", 0.0805, 0.2932, 0.2071], ["Ga", "2i", 0.3912, 0.9099, 0.1176], ["H", "2i", 0.0217, 0.1755, 0.504], ["H", "2i", 0.2136, 0.1408, 0.4575], ["H", "2i", 0.3658, 0.8106, 0.4194], ["B", "2i", 0.0614, 0.2504, 0.8552], ["B", "2i", 0.296, 0.5974, 0.7922], ["B", "2i", 0.3729, 0.761, 0.5906], ["B", "2i", 0.4398, 0.3645, 0.8437], ["O", "2i", 0.089, 0.4316, 0.8207], ["O", "2i", 0.1123, 0.1774, 0.4418], ["O", "2i", 0.1168, 0.8876, 0.1009], ["O", "2i", 0.2315, 0.2025, 0.8551], ["O", "2i", 0.2431, 0.5915, 0.6458], ["O", "2i", 0.313, 0.6963, 0.4424], ["O", "2i", 0.3673, 0.825, 0.8976], ["O", "2i", 0.3804, 0.6455, 0.1212], ["O", "2i", 0.4601, 0.0326, 0.3283], ["O", "2i", 0.4667, 0.5407, 0.8011]]}}, "values": {"formation_energy_eV_per_atom": -2.309, "energy_above_hull_meV_per_atom": 1, "cohesive_energy_eV_per_atom": 5.73, "band_gap_eV": 5.68, "gap_is_direct": true, "least_direct_gap_eV": 5.68, "density_g_per_cm3": 3.35, "volume_Å3_per_atom": 10.78, "magnetic_order": "none", "dimensions_of_bonding": 3, "is_polar": false, "nearest_neighbours_Å": {"H–O": 0.96, "B–O": 1.35, "Ga–O": 1.86, "Ba–O": 2.7}, "neighbours": {"Ba": "10 O at 2.70 to 3.06 Å [1 more O at 3.62 Å]", "Ga": "5 O at 1.86 to 2.05 Å [GaO₅ trigonal bipyramid]", "H1 and H3": "1 O at 0.99 Å, facing 1 O at 1.67 to 1.68 Å (O–H···O 171 to 174°)", "H2": "1 O at 0.96 Å, facing 1 O at 2.34 Å (O–H···O 113°)", "B1, B3 and B4": "3 O at 1.35 to 1.40 Å", "B2": "4 O (2 at 1.46, 1 at 1.47 and 1 at 1.48 Å)", "O1, O4, O5 and O10": "2 B at 1.35 to 1.48 Å (119 to 126° apart) and 1 Ba at 2.82 to 3.06 Å", "O2": "2 H at 0.96 and 0.99 Å (107° apart) and 1 Ba at 2.70 Å", "O3": "1 B at 1.36 Å, 1 Ga at 1.88 Å (B–O–Ga 126°) and 2 Ba at 2.91 and 2.95 Å", "O6": "1 H at 0.99 Å, 1 B at 1.38 Å and 1 Ba at 2.79 Å", "O7": "1 B at 1.46 Å, 2 Ga at 1.89 and 2.05 Å and 1 Ba at 2.92 Å", "O8": "1 B at 1.35 Å, 1 Ga at 1.86 Å (B–O–Ga 124°) and 1 Ba at 2.76 Å", "O9": "1 B at 1.35 Å and 1 Ga at 1.94 Å (B–O–Ga 125°)"}, "shortest_distances_of_other_pairs_Å": {"Ga–Ga": 3.07, "Ba–B": 3.13, "Ba–Ga": 3.96}, "lowest_mixture_of_other_formulas": [{"formula": "Ba2B6O9(OH)4", "space_group": "P2_1", "share_of_atoms": 0.439, "formation_energy_eV_per_atom": -2.437, "structure_is_from": "the Materials Project"}, {"formula": "BaB8O11(OH)4", "space_group": "P2_1", "share_of_atoms": 0.246, "formation_energy_eV_per_atom": -2.374, "structure_is_by_analogy": true}, {"formula": "GaO(OH)", "space_group": "Pnma", "share_of_atoms": 0.21, "formation_energy_eV_per_atom": -1.723, "structure_is_from": "the Materials Project"}, {"formula": "BaB4O7", "space_group": "Pnma", "share_of_atoms": 0.105, "formation_energy_eV_per_atom": -2.807, "structure_is_from": "the Materials Project"}], "energy_above_that_mixture_meV_per_atom": 1}, "measured": ["Measured at an unlisted temperature: a = 7.081 Å, b = 7.114 Å, c = 9.843 Å, α = 106.95°, β = 91.25° and γ = 119.15° (Yang et al., RSC Advances, 2014; COD 7218107). The relaxed volume is 0.8% larger. In the measured cell, the relaxed fractional coordinates put every atom but H within 0.18 Å of its measured place, and every H within 0.45 Å. A measured place of H is often rough, above all where it was found with X-rays, which hardly see H and put it too near the atom that it is bonded to.", "The calculation began from the structure of COD 7216053 (Deng et al., CrystEngComm, 2014, doi:10.1039/c4ce00485j).", "Measured: volume 10.69 Å³/atom (293 K, diffraction).", "Measured: volume 10.79 Å³/atom (296 K, diffraction)."], "notes_on_the_results": {"notes": ["DFT reaches this structure both by itself and after a learned potential has taken the relaxation's first steps. No distortion of lower symmetry was looked for, except any that an order of spins or orbitals brings, so the crystal may be unstable against one.", "Through its 10 O, Ba shares a face with 1 B, edges with 1 Ba, 1 Ga and 2 B, and corners with 3 Ga and 6 B. Through its 5 O, Ga shares edges with 1 Ba and 1 Ga, and corners with 3 Ba and 5 B. Through its 3 to 4 O, each B shares a face with 0 to 1 Ba, an edge with 0 to 1 Ba, and corners with 1 to 2 Ba, 1 to 2 Ga and 1 to 3 B (B–O–B 119 to 126°).", "The formation energy is relative to bcc Ba, α-Ga, H₂ molecules, α-rhombohedral B and O₂ molecules.", "Another structure of this formula, one from the Materials Project in space group C2/c, is level with the crystal, and has nearly the same volume.", "No moments survive from a start with parallel spins.", "The band gap is direct, at Γ."]}, "run_times": {"relaxation_and_ground_state": ["The learned potential PET-MAD, first guess at the structure, which DFT may not use (38 atoms): 28 s on 4 vCPUs (AMD EPYC).", "r²SCAN single point, 3 runs (38 atoms): from 15 s (32 k-points, spin-polarised) to 19 s (108 k-points) on 16 vCPUs (AMD EPYC), summing to 51 s.", "r²SCAN relaxation, 2 runs (38 atoms): 19 s (18 k-points, 12 steps) and 23 s (32 k-points, 7 steps) on 16 vCPUs (AMD EPYC).", "r²SCAN single point with band energies, 2 runs (38 atoms, 32 k-points): 11 s (bands at 8 k-points) and 27 s (bands at 104 k-points) on 16 vCPUs (AMD EPYC).", "Together these used 37 vCPU-minutes."]}}